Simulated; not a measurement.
{"material": "amorphous SiO₂/largely crystalline HfO₂ with an oxide layer of 75% Lu and 25% Ti", "family": "dipole layers between amorphous silica and largely crystalline hafnia", "design": {"dopant": "Lu", "codopant": "Ti", "share": 25}, "added_cations_1e14_per_cm2": {"Lu": 5.44, "Ti": 1.81}, "method": "Learned potentials made this structure. NEP89 quenched the two films, and PET-MAD relaxed them, and then, with every mass set to 25 u, melted the middle of the stack at 5000 K, held it at 3200 K for 4.5 ps, cooled it to 1400 K in 9 ps and then to 100 K, and relaxed it. r²SCAN at 500 eV (PAW, Γ point, dipole correction) then relaxed it for up to 12 steps, towards 0.12 eV/Å. Atoms tagged 0 stayed where the potentials put them, and those tagged 2 moved as one body. The undoped stacks' and crystalline oxides' values were calculated beforehand in the DFT code, with the same PAW files. A threshold shift is the vacuum step of a blank, which is the same stack with a layer of HfO₂, less this stack's.", "check_against_measurements": "This method missed its check: for six elements, differences between mean shifts were 0.32 V off, where 0.25 was allowed and predicting no change gives 0.44. That supports a large change's direction, and not its size. The other quantities are unchecked. No measured shift was compared for Lu. Measured with Ti alone, in other stacks: about +0.25 V for 1 nm of its oxide (Maeng et al., Applied Physics Letters 96, 082905, 2010).", "limits": "There is no silicon channel, gate metal or fixed charge, and the layer was put at the interface by hand. The potentials have no explicit long-range electrostatics. PET-MAD's energies favour large dipoles more than r²SCAN's do, so it probably exaggerates differences between layers. The slab's free faces can set its gap. The melt's height is fixed by an assumed volume for each oxide, which the added thickness mostly repeats.", "note": "This is one small glass. Its step scatters from glass to glass by 0.6 to 1.2 V, depending on the layer, so only the mean of many is a prediction. A state's shares are as the DFT code divides it among the atoms, and another division would give other shares.", "zero_of_the_shifts": "The blank only adds HfO₂ to HfO₂, which should shift nothing, yet its vacuum step lies 0.26 ± 0.05 V from that of the stack with no layer, for an unknown cause. So the zero of these shifts is unsure by about that much, and those from the blank were mostly more negative than the measured ones. This layer's mean shift is negative from the blank and positive from the stack with no layer, so the calculation doesn't show which way it moves a threshold.", "threshold_shift_of_all_cells_V": {"mean": -0.221, "standard_error": 0.071, "cells": 128, "mean_from_the_stack_with_no_layer": 0.044}, "r2SCAN": {"vacuum_step_hafnia_less_silica_eV": -1.372, "slab_gap_eV": 2.534, "highest_filled_state_shares": {"O": 0.91, "Si": 0.0, "Hf": 0.02, "Ti": 0.0, "Lu": 0.07}, "lowest_empty_state_shares": {"O": 0.2, "Si": 0.0, "Hf": 0.04, "Ti": 0.76, "Lu": 0.0}, "threshold_shift_V": -0.05, "largest_force_left_eV_per_angstrom": 0.502, "dopants": {"Lu": {"effective_coordination_number": 5.31, "oxygen_bond_angstrom": 2.21, "share_of_its_oxygens_on_Si": 0.52, "share_of_its_oxygens_on_Hf": 0.52}, "Ti": {"effective_coordination_number": 4.69, "oxygen_bond_angstrom": 1.923, "share_of_its_oxygens_on_Si": 0.2, "share_of_its_oxygens_on_Hf": 0.7}}, "Si_O_Si_bridges": 42, "oxygens_on_one_Si": 12, "O_O_bonds": 0}, "structure_from_the_learned_potentials": {"cell_angstrom": [10.5, 10.5, 29.0], "elements": "O O Si O O O O O O Si Si O Si Si Si O O O Si O O O Si O O O Si Si O O Si O O O Si O Si O O Si O O O O O Si O Si O Si Si O O Si Si Si O O O O O Si O O O O Si Si O O O O Hf Hf O Hf O O Hf O Hf O O Hf Hf O Hf O Hf O O O O O O Hf O O O O O Hf O Hf O O Hf Hf O O Hf O O O O O O O O O Hf O O O O Hf O O Hf Hf Hf O O Hf O Hf Hf O O O O O Hf O O O Ti Lu O O Lu Lu Lu O Ti O O O O O Lu O O Lu O", "tags": "100001000111110101000100000111101001000111011101100111001001000100101010111212121111222121222211111122111121212122212122121122121111222222221122111111111111111111111", "positions_angstrom": [[5.245, 4.488, 10.284], [2.27, 1.735, 8.502], [4.449, 5.534, 6.304], [8.019, 7.15, 5.312], [8.524, 3.012, 6.536], [0.131, 5.092, 10.608], [5.318, 6.712, 5.563], [0.569, 9.319, 8.752], [6.514, 10.289, 7.802], [2.785, 0.735, 9.682], [1.65, 7.737, 12.428], [5.835, 8.737, 9.85], [8.049, 3.802, 12.698], [1.496, 0.825, 14.631], [6.81, 8.898, 8.619], [6.708, 0.996, 11.322], [5.598, 1.404, 5.939], [8.336, 9.039, 9.238], [6.651, 0.181, 6.204], [6.735, 7.722, 7.51], [9.37, 0.597, 7.955], [2.744, 10.266, 14.963], [8.494, 4.187, 7.649], [1.124, 5.967, 8.427], [9.398, 8.479, 7.003], [2.342, 7.92, 7.281], [1.857, 1.486, 6.914], [9.789, 3.763, 10.296], [4.119, 1.238, 10.448], [1.186, 6.329, 13.319], [7.904, 0.834, 12.423], [7.057, 4.287, 8.349], [1.032, 1.187, 13.125], [2.818, 5.676, 6.21], [5.484, 4.293, 8.694], [1.57, 0.464, 10.731], [4.62, 2.615, 6.437], [8.17, 0.663, 5.767], [8.886, 5.684, 7.233], [5.358, 8.22, 11.307], [0.654, 8.932, 12.743], [4.393, 6.965, 10.936], [1.88, 10.378, 6.682], [0.277, 10.446, 15.346], [0.026, 2.491, 10.962], [1.417, 5.885, 10.036], [4.791, 5.529, 7.9], [0.395, 1.077, 11.649], [4.841, 9.678, 12.004], [1.972, 9.331, 7.916], [1.638, 6.504, 6.961], [8.39, 3.971, 11.125], [9.407, 0.322, 11.866], [4.137, 5.36, 11.142], [9.27, 1.555, 6.632], [6.573, 7.714, 5.89], [1.535, 7.285, 10.855], [0.367, 1.914, 6.355], [4.869, 4.063, 5.704], [4.784, 1.509, 13.063], [4.868, 2.918, 8.038], [9.285, 6.987, 6.35], [3.149, 9.836, 8.908], [4.061, 4.99, 12.717], [9.59, 3.572, 8.677], [6.321, 9.27, 5.417], [5.097, 0.785, 11.652], [9.541, 9.507, 8.259], [3.084, 7.942, 13.123], [3.066, 2.214, 6.117], [2.747, 5.028, 10.349], [0.346, 6.641, 5.959], [5.013, 4.568, 19.466], [8.293, 4.201, 19.609], [10.161, 10.413, 19.696], [3.125, 0.559, 22.151], [5.534, 1.364, 15.598], [8.375, 9.651, 21.672], [4.981, 9.768, 19.481], [6.624, 7.246, 23.686], [6.236, 7.223, 16.712], [8.911, 4.782, 13.699], [6.583, 3.178, 18.835], [6.672, 1.877, 17.177], [10.125, 5.806, 22.162], [3.121, 4.432, 23.636], [8.378, 3.142, 23.259], [0.186, 7.724, 15.561], [4.876, 8.394, 23.256], [8.265, 2.26, 13.135], [1.376, 6.923, 21.87], [4.874, 1.677, 21.866], [4.875, 6.925, 21.868], [3.123, 9.683, 23.619], [6.698, 5.497, 20.068], [8.129, 9.484, 19.399], [6.466, 7.706, 12.308], [1.726, 10.424, 17.774], [8.976, 7.942, 18.535], [5.986, 8.907, 15.856], [10.123, 7.245, 23.685], [3.125, 5.806, 22.162], [9.45, 2.599, 19.484], [9.958, 1.438, 18.09], [3.361, 8.457, 19.418], [1.762, 2.225, 15.316], [6.624, 5.809, 22.159], [1.694, 3.885, 16.437], [10.129, 1.992, 23.679], [8.738, 2.34, 16.74], [8.375, 8.396, 23.257], [4.913, 5.996, 17.916], [8.38, 4.401, 21.679], [1.379, 1.676, 21.86], [1.37, 9.648, 21.672], [2.983, 0.514, 19.986], [6.627, 9.688, 23.628], [9.931, 5.654, 20.023], [4.88, 9.649, 21.673], [10.13, 4.435, 23.637], [1.527, 9.477, 19.561], [3.125, 1.989, 23.686], [6.603, 0.26, 20.109], [1.553, 5.448, 17.821], [4.87, 4.399, 21.68], [4.874, 3.142, 23.261], [5.387, 6.4, 15.053], [6.625, 4.435, 23.63], [3.038, 6.73, 18.312], [10.162, 6.403, 18.26], [1.62, 8.964, 16.268], [3.359, 5.669, 19.998], [8.374, 6.925, 21.868], [10.127, 0.557, 22.152], [6.625, 1.995, 23.682], [1.375, 8.392, 23.257], [6.625, 0.56, 22.154], [3.127, 7.243, 23.688], [10.124, 9.686, 23.627], [8.376, 1.676, 21.866], [8.797, 4.998, 17.842], [3.774, 3.129, 18.599], [1.378, 3.141, 23.258], [1.375, 4.397, 21.677], [6.458, 3.599, 16.093], [3.069, 7.606, 16.348], [3.051, 1.546, 18.405], [5.042, 3.266, 14.45], [0.127, 4.86, 15.635], [1.165, 7.96, 18.257], [7.043, 6.363, 13.72], [3.43, 6.27, 14.38], [9.5, 9.333, 13.897], [1.321, 2.424, 17.89], [10.229, 6.302, 14.377], [7.531, 10.279, 13.572], [7.849, 6.433, 15.839], [3.347, 4.367, 15.492], [4.7, 0.677, 18.027], [6.567, 4.25, 13.155], [8.436, 4.274, 15.893], [6.318, 8.539, 18.7], [8.998, 7.338, 13.558], [5.056, 10.157, 14.476], [8.13, 0.323, 17.938]]}, "structure_after_r2SCAN": {"cell_angstrom": [10.5, 10.5, 29.0], "elements": "O O Si O O O O O O Si Si O Si Si Si O O O Si O O O Si O O O Si Si O O Si O O O Si O Si O O Si O O O O O Si O Si O Si Si O O Si Si Si O O O O O Si O O O O Si Si O O O O Hf Hf O Hf O O Hf O Hf O O Hf Hf O Hf O Hf O O O O O O Hf O O O O O Hf O Hf O O Hf Hf O O Hf O O O O O O O O O Hf O O O O Hf O O Hf Hf Hf O O Hf O Hf Hf O O O O O Hf O O O Ti Lu O O Lu Lu Lu O Ti O O O O O Lu O O Lu O", "tags": "100001000111110101000100000111101001000111011101100111001001000100101010111212121111222121222211111122111121212122212122121122121111222222221122111111111111111111111", "positions_angstrom": [[5.21, 4.422, 10.27], [2.27, 1.735, 8.502], [4.449, 5.534, 6.304], [8.019, 7.15, 5.312], [8.524, 3.012, 6.536], [0.034, 5.117, 10.6], [5.318, 6.712, 5.563], [0.569, 9.319, 8.752], [6.514, 10.289, 7.802], [2.809, 0.751, 9.662], [1.638, 7.705, 12.38], [5.91, 8.619, 9.886], [7.958, 3.717, 12.508], [1.661, 0.683, 14.571], [6.81, 8.898, 8.619], [6.754, 0.877, 11.155], [5.598, 1.404, 5.939], [8.337, 9.047, 9.237], [6.651, 0.181, 6.204], [6.735, 7.722, 7.51], [9.37, 0.597, 7.955], [2.722, 9.933, 14.709], [8.494, 4.187, 7.649], [1.124, 5.967, 8.427], [9.398, 8.479, 7.003], [2.342, 7.92, 7.281], [1.857, 1.486, 6.914], [9.776, 3.741, 10.276], [4.181, 1.346, 10.268], [1.122, 6.352, 13.288], [7.919, 0.766, 12.302], [7.057, 4.287, 8.349], [1.192, 1.37, 13.159], [2.818, 5.676, 6.21], [5.484, 4.293, 8.694], [1.646, 0.506, 10.773], [4.62, 2.615, 6.437], [8.17, 0.663, 5.767], [8.886, 5.684, 7.233], [5.155, 8.207, 11.262], [0.712, 8.946, 12.749], [4.38, 6.867, 10.788], [1.88, 10.378, 6.682], [0.279, 10.439, 15.154], [0.074, 2.536, 10.991], [1.352, 5.864, 10.03], [4.791, 5.529, 7.9], [0.49, 1.143, 11.703], [4.626, 9.732, 11.72], [1.972, 9.331, 7.916], [1.638, 6.504, 6.961], [8.285, 3.822, 10.941], [9.505, 0.356, 11.893], [4.076, 5.286, 11.076], [9.27, 1.555, 6.632], [6.573, 7.714, 5.89], [1.476, 7.279, 10.806], [0.367, 1.914, 6.355], [4.869, 4.063, 5.704], [4.828, 1.474, 12.862], [4.868, 2.918, 8.038], [9.285, 6.987, 6.35], [3.149, 9.836, 8.908], [4.056, 4.889, 12.631], [9.59, 3.572, 8.677], [6.321, 9.27, 5.417], [5.116, 0.794, 11.452], [9.541, 9.507, 8.259], [3.14, 7.82, 12.93], [3.066, 2.214, 6.117], [2.655, 4.963, 10.347], [0.346, 6.641, 5.959], [4.797, 4.332, 19.043], [8.043, 3.931, 19.231], [9.897, 10.084, 19.272], [2.894, 0.335, 21.747], [5.506, 1.036, 15.28], [8.144, 9.427, 21.268], [4.707, 9.645, 19.115], [6.393, 7.022, 23.281], [6.416, 7.033, 16.64], [8.937, 4.658, 13.396], [6.309, 2.912, 18.555], [6.49, 1.58, 16.875], [9.894, 5.582, 21.758], [2.89, 4.208, 23.232], [8.147, 2.918, 22.854], [-0.123, 7.666, 15.372], [4.645, 8.169, 22.852], [8.145, 2.2, 13.044], [1.145, 6.699, 21.466], [4.643, 1.453, 21.461], [4.644, 6.701, 21.463], [2.892, 9.459, 23.215], [6.466, 5.276, 19.661], [7.859, 9.206, 19.002], [5.998, 7.882, 12.586], [1.574, 10.207, 17.421], [8.41, 7.56, 17.947], [6.182, 8.583, 15.558], [9.892, 7.021, 23.281], [2.894, 5.582, 21.758], [9.125, 2.281, 19.134], [9.723, 1.162, 17.733], [3.139, 8.262, 19.095], [2.295, 1.809, 15.549], [6.393, 5.585, 21.755], [1.604, 3.736, 16.288], [9.898, 1.768, 23.275], [8.552, 2.005, 16.346], [8.144, 8.172, 22.853], [4.745, 5.838, 17.633], [8.149, 4.177, 21.275], [1.148, 1.452, 21.456], [1.14, 9.424, 21.268], [2.785, 0.352, 19.541], [6.396, 9.464, 23.224], [9.66, 5.515, 19.588], [4.649, 9.425, 21.269], [9.899, 4.211, 23.232], [1.322, 9.288, 19.196], [2.894, 1.765, 23.281], [6.4, 0.034, 19.7], [1.354, 5.29, 17.55], [4.64, 4.175, 21.276], [4.643, 2.918, 22.856], [5.406, 6.141, 15.01], [6.394, 4.211, 23.226], [2.869, 6.552, 18.029], [9.871, 6.163, 17.78], [1.456, 8.771, 15.97], [3.134, 5.406, 19.635], [8.143, 6.701, 21.464], [9.896, 0.333, 21.748], [6.394, 1.771, 23.277], [1.144, 8.168, 22.853], [6.394, 0.336, 21.75], [2.896, 7.019, 23.284], [9.893, 9.462, 23.223], [8.145, 1.452, 21.462], [8.598, 4.634, 17.467], [3.41, 3.041, 17.922], [1.147, 2.917, 22.854], [1.144, 4.173, 21.273], [6.303, 3.354, 15.866], [2.871, 7.399, 16.084], [2.813, 1.362, 17.798], [4.888, 3.135, 14.266], [0.017, 4.626, 15.415], [0.861, 7.76, 17.961], [6.938, 6.314, 13.578], [3.451, 6.175, 14.285], [9.444, 9.202, 13.797], [0.96, 2.223, 17.595], [10.044, 6.168, 14.187], [7.502, 10.167, 13.39], [7.969, 6.164, 15.519], [3.132, 4.256, 15.193], [4.534, 0.554, 17.653], [6.522, 4.199, 13.044], [8.311, 3.929, 15.494], [5.998, 8.342, 18.367], [8.92, 7.239, 13.225], [5.224, 9.808, 14.119], [7.894, -0.002, 17.538]]}, "run_times": ["melt and quench of 2 cells with the learned potential PET-MAD, 64 runs (165 atoms): 2,186 to 5,502 s each on 4 vCPUs (AMD EPYC, Intel Xeon).", "r²SCAN relaxation, 128 runs (165 atoms): 105 to 862 s each on 16 vCPUs (AMD EPYC, Intel Xeon).", "HSE06 single point, 4 runs (165 atoms): 472 to 562 s each on 16 vCPUs (AMD EPYC)."]}